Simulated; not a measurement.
{"formula": "C16H12BrNO3", "space_group": "P-1", "property": "relaxed structure and formation energy", "method": {"name": "r²SCAN+rVV10", "program": "dft", "known_error": "On molecular and organic crystals with hydrogen in our tests, none with a Hubbard U, it put 14 formation energies 0.1 eV per atom below their measured enthalpies, and made volumes 5% too small, on average. Its competing phases and elements may have used any of our builds. Put on one zero, their energies agreed within 0.13 meV per atom in nine of ten, but about one magnetic run in fifty ended in another state."}, "notes": ["The hull is built from a list of measured and predicted phases of these elements, in the same method. Most of those were relaxed by a learned potential and then loosely by DFT, which in a few left the potential's cell as it was.", "The formation energy leaves out zero-point energy, which matters with so much hydrogen, and in our tests those of compounds rich in N–H bonds lay 0.06 to 0.19 eV per atom below their measured enthalpies.", "The cohesive energy is relative to free atoms, and not to free molecules.", "An organic compound can lie far above the hull and still keep, since its bonds change only over high barriers.", "The groups are judged by their atoms' distances, and leave out bonds to metals.", "A label such as C1 counts that element's sites, in the structure's order.", "The formation energy is relative to graphite, H₂ molecules, O₂ molecules, N₂ molecules and solid Br₂.", "Our list of phases has no other structure of this formula, so none was compared.", "In a crystal of molecules, the gap in r²SCAN+rVV10 was typically 35 to 45% narrower than by G₀W₀ in our tests."], "values": {"formation_energy_eV_per_atom": -0.172, "energy_above_hull_meV_per_atom": 248, "cohesive_energy_eV_per_atom": 5.21, "band_gap_eV": 2.65, "gap_is_direct": false, "least_direct_gap_eV": 2.67, "density_g_per_cm3": 1.74, "volume_Å3_per_atom": 10.03, "magnetic_order": "none", "covalent_groups_of_non_metals_per_formula_unit": {"C16H12BrNO3": 1}, "dimensions_of_bonding": 0, "is_polar": false, "nearest_neighbours_Å": {"H–O": 0.98, "H–N": 1.03, "C–H": 1.08, "C–O": 1.22, "C–C": 1.38, "C–Br": 1.9}, "neighbours": {"C1, C3, C4, C6, C7, C8, C12 and C13": "1 H at 1.08 Å and 2 C at 1.38 to 1.40 Å (C–C–C 117 to 122°)", "C2": "2 C at 1.39 Å (122° apart) and 1 Br at 1.90 Å", "C5": "2 C at 1.38 and 1.40 Å and 1 N at 1.40 Å", "C9": "1 O at 1.24 Å, 1 N at 1.34 Å (O–C–N 126°) and 1 C at 1.54 Å", "C10 and C11": "3 C at 1.38 to 1.51 Å", "C14": "1 O at 1.42 Å and 3 C (1 at 1.51, 1 at 1.52 and 1 at 1.54 Å)", "C15": "2 H at 1.09 and 1.10 Å (106° apart) and 2 C at 1.51 and 1.52 Å (C–C–C 117°)", "C16": "1 O at 1.22 Å and 2 C at 1.48 and 1.51 Å", "H1": "1 N at 1.03 Å, facing 1 O at 1.83 Å (N–H···O 169°)", "H2, H3, H4, H5, H6, H7, H8, H9, H10 and H11": "1 C at 1.08 to 1.10 Å", "H12": "1 O at 0.98 Å, facing 1 O at 1.76 Å (O–H···O 166°)", "O1 and O2": "1 C at 1.22 to 1.24 Å", "O3": "1 H at 0.98 Å and 1 C at 1.42 Å", "N": "1 H at 1.03 Å and 2 C at 1.34 and 1.40 Å (C–N–C 111°)", "Br": "1 C at 1.90 Å"}, "lowest_mixture_of_other_formulas": [{"formula": "C", "share_of_atoms": 0.47}, {"formula": "H2O", "space_group": "R-3", "share_of_atoms": 0.273, "formation_energy_eV_per_atom": -1.067, "structure_is_from": "the Materials Project"}, {"formula": "NH4Br", "space_group": "P-43m", "share_of_atoms": 0.182, "formation_energy_eV_per_atom": -0.6, "structure_is_from": "the Materials Project"}, {"formula": "CH4", "space_group": "I-43m", "share_of_atoms": 0.076, "formation_energy_eV_per_atom": -0.258, "structure_is_from": "the Materials Project"}], "energy_above_that_mixture_meV_per_atom": 248}, "structure": {"cell": {"a": 6.955, "b": 7.633, "c": 13.038, "alpha": 99.51, "beta": 101.24, "gamma": 96.59}, "sites": [["C", "2i", 0.0172, 0.1052, 0.3265], ["C", "2i", 0.0412, 0.77, 0.0203], ["C", "2i", 0.072, 0.9554, 0.3669], ["C", "2i", 0.0702, 0.6819, 0.924], ["C", "2i", 0.078, 0.1649, 0.6171], ["C", "2i", 0.0928, 0.4127, 0.1513], ["C", "2i", 0.1455, 0.2354, 0.9558], ["C", "2i", 0.179, 0.8653, 0.6937], ["C", "2i", 0.2376, 0.4012, 0.5672], ["C", "2i", 0.276, 0.1379, 0.6366], ["C", "2i", 0.2838, 0.4173, 0.1315], ["C", "2i", 0.3075, 0.329, 0.0327], ["C", "2i", 0.3272, 0.9862, 0.673], ["C", "2i", 0.3969, 0.285, 0.602], ["C", "2i", 0.4229, 0.6079, 0.317], ["C", "2i", 0.4602, 0.51, 0.2142], ["H", "2i", 0.069, 0.6376, 0.4578], ["H", "2i", 0.0671, 0.4828, 0.2256], ["H", "2i", 0.1317, 0.2012, 0.3122], ["H", "2i", 0.164, 0.1679, 0.8792], ["H", "2i", 0.2169, 0.6836, 0.9076], ["H", "2i", 0.2265, 0.9396, 0.3891], ["H", "2i", 0.2171, 0.7462, 0.7231], ["H", "2i", 0.3151, 0.6986, 0.3], ["H", "2i", 0.3529, 0.5083, 0.3556], ["H", "2i", 0.4548, 0.3339, 0.0165], ["H", "2i", 0.4785, 0.9584, 0.6824], ["H", "2i", 0.46, 0.6929, 0.5115], ["O", "2i", 0.2676, 0.5372, 0.5292], ["O", "2i", 0.3706, 0.4965, 0.7982], ["O", "2i", 0.4594, 0.2103, 0.5088], ["N", "2i", 0.0607, 0.3228, 0.5764], ["Br", "2i", 0.2689, 0.8975, 0.1211]], "relaxed_in": "r²SCAN+rVV10", "before_relaxation": {"source": "a measured one from the Crystallography Open Database", "space_group": "P-1", "cell": {"a": 7.016, "b": 7.735, "c": 13.052, "alpha": 99.69, "beta": 101.51, "gamma": 96.7}, "sites": [["C", "2i", 0.0073, 0.0928, 0.3257], ["C", "2i", 0.0375, 0.7661, 0.0177], ["C", "2i", 0.0637, 0.948, 0.3663], ["C", "2i", 0.065, 0.6781, 0.9229], ["C", "2i", 0.0825, 0.1698, 0.6163], ["C", "2i", 0.0973, 0.4127, 0.153], ["C", "2i", 0.1463, 0.2364, 0.9603], ["C", "2i", 0.1851, 0.8799, 0.6938], ["C", "2i", 0.237, 0.4033, 0.5659], ["C", "2i", 0.2761, 0.145, 0.6348], ["C", "2i", 0.2843, 0.4146, 0.1344], ["C", "2i", 0.3061, 0.3271, 0.0372], ["C", "2i", 0.3294, 0.9969, 0.6718], ["C", "2i", 0.3941, 0.2896, 0.6001], ["C", "2i", 0.4259, 0.6055, 0.319], ["C", "2i", 0.4611, 0.5066, 0.2173], ["H", "2i", 0.0485, 0.6344, 0.4428], ["H", "2i", 0.0801, 0.4748, 0.2189], ["H", "2i", 0.1044, 0.1755, 0.3109], ["H", "2i", 0.1624, 0.1768, 0.8935], ["H", "2i", 0.1935, 0.6796, 0.9097], ["H", "2i", 0.1976, 0.9309, 0.3814], ["H", "2i", 0.2196, 0.7799, 0.7225], ["H", "2i", 0.3333, 0.6887, 0.3008], ["H", "2i", 0.3598, 0.519, 0.3536], ["H", "2i", 0.434, 0.3296, 0.0231], ["H", "2i", 0.4619, 0.9757, 0.682], ["H", "2i", 0.4702, 0.7096, 0.5138], ["O", "2i", 0.2665, 0.5371, 0.5289], ["O", "2i", 0.3737, 0.5021, 0.7949], ["O", "2i", 0.4545, 0.2144, 0.5072], ["N", "2i", 0.0634, 0.3254, 0.5748], ["Br", "2i", 0.2631, 0.8894, 0.1188]]}}, "measured": ["Measured at 120 K: a = 7.016 Å, b = 7.735 Å, c = 13.052 Å, α = 99.69°, β = 101.51° and γ = 96.70° (Becerra et al., Acta Crystallographica C, 2010; COD 2017533). The relaxed volume is 2.1% smaller. In the measured cell, the relaxed fractional coordinates put every atom but H within 0.12 Å of its measured place, and every H within 0.27 Å. A measured place of H is often rough, above all where it was found with X-rays, which hardly see H and put it too near the atom that it is bonded to."], "notes_on_the_results": {"notes": ["DFT reaches this structure both by itself and after a learned potential has taken the relaxation's first steps. No distortion of lower symmetry was looked for, except any that an order of spins or orbitals brings, so the crystal may be unstable against one.", "The strongest bonds, judged by their lengths, form separate C₁₆H₁₂O₃NBr groups, and the shortest contact between those is H–O at 1.76 Å. Between atoms other than H it is O–O at 2.72 Å.", "No moments survive from a start with parallel spins.", "The band gap is indirect, from the zone-boundary point k = (0, 0.5, 0) to a point near k = (0.24, −0.35, 0.24). The least direct gap lies at a point near k = (0.22, −0.42, 0.15). Here k is in the reciprocal axes of the conventional cell."]}, "run_times": {"relaxation_and_ground_state": ["The learned potential PET-MAD, first guess at the structure, which DFT may not use (66 atoms): 31 s on 4 vCPUs (Intel Xeon).", "r²SCAN+rVV10 single point, 2 runs (66 atoms, 18 k-points, spin-polarised): 12 to 15 s each on 16 vCPUs (AMD EPYC).", "r²SCAN+rVV10 relaxation, 4 runs (66 atoms): from 13 s (18 k-points, 2 steps) to 51 s (18 k-points, 14 steps) on 16 vCPUs (AMD EPYC), summing to 2.0 min.", "r²SCAN+rVV10 single point with band energies, 3 runs (66 atoms, 18 k-points): from 14 s (bands at 30 k-points) to 30 s (bands at 96 k-points) on 16 vCPUs (AMD EPYC), summing to 61 s.", "Together these used 58 vCPU-minutes."]}}